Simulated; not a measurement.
{"formula": "Cs2PaUSe6", "space_group": "Fm-3m", "property": "altermagnetism and spin splitting", "method": {"name": "r²SCAN+rVV10", "program": "dft", "known_error": "Its classing of a given order agreed with a second analysis for all 137 antiferromagnets in our tests, so it is as sure as the calculated order and structure."}, "notes": ["In the calculated order, spins are opposed in half of the U–U pairs at 7.74 Å and in all at 10.95 Å. The real crystal's pattern can be another.", "The values leave out spin–orbit coupling.", "The remaining notes are on the crystal's structure and ground state.", "Few compounds of Pa have been made, so a missing competing phase is likelier than usual.", "A partly filled 5f shell has several states in r²SCAN, and a calculation can end in one that is up to 0.1 eV per atom above the lowest, with another gap and another ranking of the magnetic orders.", "The moments on uranium are the spins alone, without the orbital moment, which opposes the spin and is usually as large or larger. The real moments on uranium, and their order, may be quite different, or they may vanish.", "r²SCAN puts the filled 5f levels of uranium too high and the empty ones too low, so the real gap may be much wider than r²SCAN's.", "With spin–orbit coupling a gap in r²SCAN+rVV10 is usually too narrow, so it needn't be nearer the real one than the gap without.", "r²SCAN+rVV10 can choose the wrong magnetic order, or give one to a crystal that really has none."], "caution": "The crystal's structure or ground state is in some doubt; see the notes after the results.", "structure": {"cell": {"a": 10.948}, "sites": [["Cs", "8c", 0.25, 0.25, 0.25], ["Pa", "4a", 0, 0, 0], ["U", "4b", 0.5, 0.5, 0.5], ["Se", "24e", 0.2508, 0, 0]], "relaxed_in": "r²SCAN+rVV10", "starting_structure": "a calculated one from the Alexandria database"}, "values": {"is_altermagnet": false, "largest_spin_moment_within_a_sphere_μB": 1.3}, "ground_state": {"method": "r²SCAN+rVV10", "program": "dft", "energy_above_hull_meV_per_atom": 1, "magnetic_order": "antiferromagnetic"}, "notes_on_the_results": {"notes": ["It isn't an altermagnet, since a translation takes one spin's atoms to the other's, which makes the two spins' bands the same at every k-point. None of the orders that were searched is one.", "The remaining notes are on the crystal's structure and ground state.", "The ground state's band edges weren't searched for again with spin–orbit coupling, so its gap with that may be too wide."]}}